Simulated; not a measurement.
{"material": "amorphous Ti₅₄Ta₄₆ oxide", "family": "optical oxide films and glasses", "design": {"base": "Ti", "second": "Ta", "second_percent": 46, "third": null, "third_percent": 0, "fourth": null, "fourth_percent": 0}, "nominal_atomic_percent": {"O": 69.04, "Ta": 14.24, "Ti": 16.72}, "method": "One cell of this glass, which learned potentials quenched from the melt and DFT then relaxed. One cell's values scatter about the glass's. Springs kept the hot anions from pairing. So fast a quench leaves more disorder than a real glass has, and the composition may really crystallise or unmix. VASP then calculated the cells in r²SCAN+rVV10 at one k-point, without spin. A cell counts as relaxed if no force is over 0.15 eV/Å. A learned potential proposes how the ions follow a strain or a field, and directions in which it slides are pinned. That can leave one cell's modulus a fifth too high. The moduli are Voigt's averages, an upper bound. Neighbours are counted within 1.32 times the cation's usual distance to its three nearest anions, and their means are over the cations. The mean bond length averages each kind of bond's median. The formation energy is from the elements' crystals and molecules, whose runs had their own cutoff and k-meshes, with no correction. The electrons' responses are plain r²SCAN's. The spectrum is of independent electrons on a finer mesh, with the empty bands raised by HSE06's shift. Tauc's line is fitted where α is 30,000 to 200,000 per cm, and no gap is given where it ends well below the cells' lowest transitions. The index is at 633 nm, from ε∞ in a finite field, with that spectrum's dispersion.", "check_against_measurements": {"summary": "Against measurements on dense films and bulk glasses of oxides and oxynitrides, this method's mean error, and its root-mean-square error in a change, were: density 1% low and 5% (45 cases); Young's modulus 18% low and 21% (29 cases); index 1% high and 3% (34 cases); dielectric constant κ 3% low and 37% (76 cases); Tauc gap 13% low and 23% (31 cases, and 1 with no value). Over amorphous materials of all sorts, they were 1% high and 2% for 50 bond lengths, and 1% high and 13% for 53 coordination numbers. No formation energy or thermal conductivity was compared.", "properties": {"density": {"bar": "met", "least_change_taken_as_resolved": "12%"}, "Young's modulus": {"bar": "missed, with an error in a change of 21% (23% among films), against a bar of 11% and 64% for predicting no change", "least_change_taken_as_resolved": "26%"}, "refractive index": {"bar": "missed, with an error in a change of 4.1% among films, against a bar of 3.5% and 19% for predicting no change", "least_change_taken_as_resolved": "7%"}, "dielectric constant κ": {"bar": "missed, with an error in a change of 37% (45% among films), against a bar of 15% and 90% for predicting no change", "least_change_taken_as_resolved": "57%"}, "Tauc gap": {"bar": "missed, with an error in a change of 23%, against a bar of 9% and 39% for predicting no change", "least_change_taken_as_resolved": "26%"}, "mean bond length": {"bar": "missed, with an error in a change of 2.7% among films, against a bar of 2% and 22% for predicting no change", "least_change_taken_as_resolved": "4%"}, "mean coordination number": {"bar": "missed, with an error in a change of 13% (15% among films), against a bar of 10% and 69% for predicting no change", "least_change_taken_as_resolved": "17%"}}}, "atoms_in_the_cell": {"O": 69, "Ta": 14, "Ti": 17}, "density_g_per_cm3": 5.625, "youngs_modulus_gpa": 82.39, "mean_coordination": 5.226, "mean_bond_length_angstrom": 1.917, "formation_energy_ev_per_atom": -3.137, "static_dielectric_constant": 21.522, "refractive_index": 2.199, "tauc_gap_ev": 4.296, "bulk_modulus_gpa": 61.584, "shear_modulus_gpa": 32.258, "electronic_dielectric_constant": 4.599, "hse06_gap_between_levels_at_gamma_ev": 4.221, "failures": [], "structure_from_the_learned_potential": {"cubic_cell_side_angstrom": 10.987, "positions_angstrom": {"O": [[8.678, 4.545, 9.454], [1.343, 6.384, 10.83], [2.711, 6.669, 2.052], [2.659, 2.822, 9.267], [4.67, 4.21, 2.632], [9.56, 10.207, 8.617], [2.222, 7.732, 4.765], [5.799, 5.988, 7.828], [5.99, 5.727, 10.555], [1.873, 9.47, 1.442], [9.629, 9.412, 4.881], [9.014, 5.105, 6.627], [8.609, 5.836, 0.94], [2.671, 4.784, 4.247], [9.927, 1.638, 10.294], [5.775, 10.624, 9.952], [1.372, 3.647, 2.503], [5.098, 7.434, 3.218], [7.827, 3.105, 4.867], [0.276, 8.253, 2.985], [6.053, 10.606, 1.708], [0.113, 6.012, 2.036], [7.077, 9.35, 3.736], [5.244, 3.73, 5.229], [10.965, 8.07, 8.951], [0.413, 9.319, 6.675], [3.401, 9.923, 3.49], [0.588, 4.997, 8.514], [2.022, 7.113, 7.322], [5.062, 8.356, 10.517], [5.053, 0.196, 7.728], [3.101, 4.026, 0.503], [2.627, 8.743, 9.655], [2.694, 10.235, 7.719], [9.053, 7.719, 6.867], [0.635, 1.076, 8.195], [7.052, 7.929, 1.422], [0.847, 4.312, 5.793], [6.542, 2.111, 2.7], [9.778, 2.848, 7.449], [3.481, 5.716, 9.429], [8.772, 0.536, 3.382], [7.045, 6.965, 5.294], [4.153, 6.58, 5.584], [7.099, 5.297, 3.107], [6.076, 0.64, 4.924], [0.788, 10.6, 4.161], [10.46, 8.352, 0.496], [0.031, 6.854, 5.416], [5.413, 2.811, 8.012], [8.239, 9.93, 10.881], [5.38, 2.238, 10.607], [7.731, 1.375, 8.666], [9.682, 4.869, 4.298], [4.909, 8.316, 8.017], [4.997, 8.995, 5.592], [3.067, 2.043, 6.581], [3.124, 4.739, 7.018], [8.151, 7.475, 9.659], [9.565, 0.516, 6.355], [0.574, 1.036, 1.754], [0.623, 3.631, 10.865], [2.341, 1.648, 3.917], [7.439, 9.831, 6.837], [9.611, 3.468, 1.879], [3.299, 1.165, 1.39], [3.378, 0.549, 9.772], [8.913, 7.046, 3.528], [10.684, 2.255, 4.594]], "Ta": [[4.163, 9.693, 9.137], [1.83, 4.839, 9.947], [1.104, 7.705, 1.358], [6.275, 3.736, 3.648], [2.445, 1.176, 8.132], [9.633, 1.185, 8.538], [2.941, 4.825, 2.293], [9.506, 8.712, 9.96], [2.051, 5.813, 5.877], [6.933, 0.298, 3.288], [7.025, 7.487, 3.305], [0.521, 8.678, 4.76], [6.513, 9.415, 0.366], [2.147, 0.181, 2.516]], "Ti": [[4.314, 3.427, 6.74], [4.971, 6.642, 9.357], [9.299, 9.469, 6.737], [9.142, 6.562, 5.386], [10.723, 2.479, 0.908], [9.86, 4.534, 8.145], [9.57, 5.312, 2.418], [7.773, 5.811, 10.425], [9.422, 3.507, 5.437], [1.417, 3.125, 4.259], [1.493, 8.599, 8.1], [10.124, 0.421, 4.629], [3.92, 8.347, 4.214], [5.989, 1.411, 9.039], [3.641, 2.211, 10.889], [5.902, 10.425, 6.282], [5.547, 7.164, 6.462]]}}, "structure_relaxed_by_dft": {"cubic_cell_side_angstrom": 10.953, "positions_angstrom": {"O": [[8.613, 4.529, 9.442], [1.364, 6.343, 10.814], [2.753, 6.724, 2.083], [2.664, 2.837, 9.227], [4.64, 4.212, 2.62], [9.508, 10.165, 8.599], [2.232, 7.69, 4.771], [5.828, 5.978, 7.829], [5.957, 5.692, 10.581], [1.858, 9.482, 1.411], [9.613, 9.379, 4.863], [8.965, 5.076, 6.603], [8.655, 5.86, 0.94], [2.645, 4.804, 4.232], [9.876, 1.638, 10.267], [5.773, 10.579, 9.897], [1.388, 3.617, 2.497], [5.111, 7.333, 3.209], [7.803, 3.071, 4.838], [0.314, 8.239, 2.982], [5.985, 10.559, 1.698], [0.194, 5.977, 2.074], [7.061, 9.317, 3.709], [5.229, 3.728, 5.193], [10.898, 8.027, 8.928], [0.41, 9.307, 6.66], [3.393, 9.861, 3.457], [0.552, 5.004, 8.491], [2.016, 7.109, 7.32], [5.033, 8.324, 10.489], [5.009, 0.206, 7.69], [3.105, 4.051, 0.488], [2.589, 8.733, 9.664], [2.683, 10.201, 7.703], [9.021, 7.695, 6.851], [0.63, 1.074, 8.187], [7.03, 7.881, 1.394], [0.83, 4.289, 5.785], [6.51, 2.101, 2.646], [9.748, 2.845, 7.431], [3.481, 5.719, 9.379], [8.742, 0.54, 3.349], [7.044, 6.943, 5.273], [4.153, 6.522, 5.595], [7.103, 5.269, 3.081], [6.03, 0.644, 4.896], [0.794, 10.573, 4.139], [10.411, 8.29, 0.514], [0.034, 6.831, 5.408], [5.383, 2.824, 7.972], [8.237, 9.922, 10.882], [5.375, 2.242, 10.577], [7.69, 1.38, 8.612], [9.649, 4.845, 4.288], [4.885, 8.29, 7.98], [4.968, 8.94, 5.537], [3.039, 2.057, 6.531], [3.091, 4.726, 7.031], [8.059, 7.455, 9.627], [9.524, 0.518, 6.336], [0.564, 1.026, 1.748], [0.644, 3.594, 10.824], [2.364, 1.631, 3.914], [7.387, 9.797, 6.791], [9.585, 3.454, 1.881], [3.301, 1.184, 1.396], [3.392, 0.572, 9.737], [8.92, 7.027, 3.511], [10.661, 2.239, 4.584]], "Ta": [[4.147, 9.663, 9.108], [1.839, 4.811, 9.893], [1.127, 7.694, 1.353], [6.259, 3.712, 3.613], [2.443, 1.187, 8.097], [9.596, 1.175, 8.507], [2.92, 4.847, 2.279], [9.447, 8.668, 9.955], [2.033, 5.801, 5.873], [6.898, 0.293, 3.263], [7.03, 7.451, 3.27], [0.547, 8.662, 4.766], [6.493, 9.388, 0.356], [2.142, 0.181, 2.512]], "Ti": [[4.287, 3.43, 6.697], [4.98, 6.619, 9.352], [9.243, 9.444, 6.72], [9.114, 6.525, 5.369], [10.686, 2.46, 0.903], [9.797, 4.533, 8.13], [9.591, 5.291, 2.413], [7.74, 5.792, 10.432], [9.396, 3.471, 5.423], [1.433, 3.109, 4.255], [1.469, 8.58, 8.106], [10.082, 0.409, 4.603], [3.911, 8.275, 4.15], [5.951, 1.42, 8.995], [3.639, 2.229, 10.873], [5.837, 10.384, 6.24], [5.548, 7.133, 6.448]]}}, "run_times": ["melt and quench on the learned potential PET-MAD-S 1.6 (with VASP's single points, to correct its pressure), 6 runs (97 to 100 atoms): 6,139 to 10,941 s each on 4 vCPUs (AMD EPYC).", "r²SCAN+rVV10 relaxation in VASP, 6 runs (97 to 100 atoms): 467 to 6,680 s each on 16 vCPUs (AMD EPYC, Intel Xeon).", "r²SCAN response to a field in VASP, 4 runs (97 to 100 atoms): 965 to 3,062 s each on 16 vCPUs (AMD EPYC, Intel Xeon).", "r²SCAN+rVV10 force constants in VASP, 4 runs (97 to 100 atoms): 601 to 1,209 s each on 16 vCPUs (AMD EPYC, Intel Xeon).", "r²SCAN+rVV10 elastic constants in VASP, 6 runs (97 to 100 atoms): 786 to 1,702 s each on 16 vCPUs (AMD EPYC, Intel Xeon).", "HSE06 levels in VASP, 4 runs (97 to 100 atoms): 278 to 344 s each on 16 vCPUs (AMD EPYC).", "r²SCAN optical spectrum in VASP, 4 runs (97 to 100 atoms): 575 to 1,080 s each on 16 vCPUs (AMD EPYC, Intel Xeon)."]}